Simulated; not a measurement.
{"formula": "Si", "space_group": "Fd-3m", "property": "point defect", "of": {"defect": "N on Si's site"}, "method": {"name": "HSE06 supercell at one k-point, with the atoms relaxed from where r²SCAN left them after a search in PBEsol, and corrected for its size, with r²SCAN's changes of energy in a larger supercell of 128 atoms", "program": "VASP 6.6.1, with our DFT code for the band gap and the permittivities, our DFT code for the step to the valence-band top, and pydefect 0.10.1 for the correction", "known_error": "Twenty donors' levels were 0.13 eV from measured ones on average, but the eight deeper than 0.1 eV were 0.3 off and the worst 1.2; those tests had no larger supercell and no relaxation in the hybrid. Any check of this hybrid's levels against measurement, here or in the notes, used r²SCAN's step from the supercell's highest filled level to the valence-band top. None was repeated with the hybrid's own step, which is used here. That step is calculated in our DFT code, and is taken to be the same in VASP."}, "notes": ["Charges from +1 to −1 were calculated, in a supercell of 54 atoms whose images lie 11.5 Å apart. There, at one mean-value k-point, away from Γ, VASP relaxed ten defect structures with PBEsol, and then, with r²SCAN, the best at each charge that the defect held. A relaxation stops, often at its first step in the second functional, once it is predicted to gain under 4 meV more in the first or 8 meV in the second, and that gain is counted. One that runs out of steps may have up to 50 meV left. The size correction (after Kumagai and Oba) uses a static permittivity of 11.7.", "Only the nearest neighbours are listed, so longer bonds may be left out."], "caution": "Some of these results are doubtful; see the notes after them.", "values": {"host_band_gap_eV": 1.15, "stable_charges": [1, 0, -1], "transition_levels": [{"charges": "+1/0", "above_valence_band_eV": 0.34, "below_conduction_band_eV": 0.81}, {"charges": "0/-1", "above_valence_band_eV": 0.9, "below_conduction_band_eV": 0.25}], "capture_of_a_carrier": {"charge_before": 1, "captures": "electron", "zero_phonon_line_eV": 0.81, "relaxation_energy_eV": 0.29, "mean_phonon_energy_meV": 20, "huang_rhys_factor": 15.0, "classical_barrier_to_nonradiative_capture_eV": 0.23, "emission_peak_if_radiative_eV": 0.52, "emission_width_at_300_K_eV": 0.3}}, "measured": ["Measured on Si (Fd-3m): defect level below the conduction band 0.19 eV (for N, donor).", "Measured on Si (Fd-3m): defect level below the conduction band 0.045 eV (for N, donor, implanted nitrogen).", "Measured on Si (Fd-3m): defect level below the conduction band 45 meV (for N, donor, 1s(A1) ground state).", "Measured on Si (Fd-3m): defect level below the conduction band 0.19 eV (for N, donor, off-center substitutional)."], "structure": {"origin_choice": 2, "cell": {"a": 5.444}, "sites": [["Si", "8a", 0.125, 0.125, 0.125]], "relaxed_in": "r²SCAN", "starting_structure": "a measured one from the Crystallography Open Database"}, "ground_state": {"method": "r²SCAN", "program": "our DFT code", "energy_above_hull_meV_per_atom": 0, "magnetic_order": "none"}, "notes_on_the_results": {"notes": ["VASP then relaxed the perfect cell and three of the defect's structures in HSE06, on the same lattice. The perfect cell's atoms hardly moved. The valence-band top is the perfect cell's highest level, moved by HSE06's own step from its k-point to the true top, and the gap of 1.1 eV is HSE06's by our DFT code. The step from the perfect cell's highest filled level to the valence-band top is 0.23 eV, by two HSE06 runs in our DFT code on r²SCAN's structures: the perfect supercell at its one k-point, and the crystal's own cell on a k-mesh. Having only one k-point shifts that level, usually downwards through the exact exchange, and counting the step from it cancels that error.", "With r²SCAN, VASP also relaxed the states that are stable or nearly so in a larger supercell, of 128 atoms whose images lie 15.4 Å apart, and corrected them likewise. That changed their energies by −0.28 eV at +1, −0.17 eV at 0 and −0.14 eV at −1. HSE06 wasn't run in that cell, and its energies at those charges are given the same changes. A still larger cell might move a level by up to as much again, either way.", "As the Fermi level rises through the gap, the defect's charge goes from +1 to 0, then −1. (+1/0) lies 0.34 eV above the valence-band top and 0.81 eV below the conduction-band bottom. (0/−1) lies 0.90 eV above the valence-band top and 0.25 eV below the conduction-band bottom.", "Counting from the valence-band top, the study from r²SCAN's energies, in the same gap, has (+1/0) at 0.31 eV; (0/−1) at 0.93 eV. Not all of that study's levels are settled.", "At a charge of +1, it has 4 Si at 2.06 Å, where Si had 4 Si at 2.36 Å. At a charge of 0, with one unpaired electron and 58% of the atoms' spin on one Si, it has 3 Si at 1.88 Å, where Si had 4 Si at 2.36 Å, and lies 0.5 Å off the site. At a charge of −1, it has 3 Si at 1.86 Å, where Si had 4 Si at 2.36 Å, and lies 0.6 Å off the site.", "The defect's own relaxation in HSE06 gained 0.00 eV at +1, 0.01 eV at 0 and 0.01 eV at −1.", "At a charge of +1 the defect can capture an electron from the conduction-band bottom, which frees 0.81 eV. The atoms then move, by 4.0 amu^½ Å in mass-weighted distance, and give 0.29 eV to phonons, so the emission peaks at 0.52 eV. By the forces that set off that motion, the phonons' mean energy is 20 meV, and so the Huang–Rhys factor is 15. That makes the band 0.18 eV wide at half its height in the cold, and 0.30 eV at 300 K. The two states' parabolas cross 0.23 eV up, which is the classical barrier to capture without light. Any error in HSE06's gap passes into these energies. Stiff modes rule the phonons' mean energy, so the Huang–Rhys factor is a lower bound. In our one test, HSE06 put the emission of C in GaN 0.6 eV too low.", "The remaining notes are on the crystal's structure and ground state.", "At its size, the gap in r²SCAN is typically 20 to 40% too narrow, by our tests, and can be under half the real one."]}, "run_times": {"this_property": ["Our DFT code, r²SCAN single point (2 atoms, 6×6×6 k-mesh): 5 s on 4 vCPUs (Intel Xeon).", "Our DFT code, HSE06 single point with band energies (2 atoms, 7×7×7 k-mesh, bands at 3 k-points): 4 s on 16 vCPUs (Intel Xeon).", "Our DFT code, r²SCAN single point with band energies (2 atoms, 432 k-points, bands at 4 k-points): 5 s on 4 vCPUs (Intel Xeon).", "Our DFT code, r²SCAN DFPT Γ-point phonons, permittivity and Born charges with their ground state (2 atoms, 7×7×7 k-mesh, 12×12×12 k-mesh for the density and further k-points of its own for the field's response): 14 s on 4 vCPUs (Intel Xeon).", "pydefect, finite-size charge corrections, 14 runs: 2 to 3 s each on 4 vCPUs (AMD EPYC), summing to 32 s.", "Our DFT code, HSE06 single point of the perfect supercell for the step to the valence-band top (54 atoms, 1 k-point): 20 s on 16 vCPUs (Intel Xeon).", "Our DFT code, HSE06 single point with band edges for the step to the valence-band top (2 atoms, 576 k-points): 12 s on 16 vCPUs (Intel Xeon).", "Its runs, timed or not, include those on the perfect crystal, and the semilocal search for the defect's structures."]}}